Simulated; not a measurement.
{"material": "amorphous Sn₅₂Ga₂₉Mg₁₉ oxide", "nominal_atomic_percent": {"Ga": 10.88, "Mg": 7.13, "O": 62.48, "Sn": 19.51}, "how_its_cells_were_made": "The learned potential PET-MAD-S 1.6 cooled 6 melts of about 99 atoms (starting temperature 3200 to 3800 K) at 71 to 83 K/ps, with its pressure corrected to DFT's, to 45% of their starting temperature, and then to 300 K in a few ps. VASP, in r²SCAN+rVV10 without spin, then relaxed each glass's atoms and volume at 0 K. Springs kept the hot anions from pairing. So fast a quench leaves more disorder than a real glass has, and the composition may really crystallise or unmix.", "cell": "Number 6 of 6. One cell's values scatter about the glass's.", "atoms_in_the_cell": {"Ga": 10, "Mg": 7, "O": 60, "Sn": 19}, "structure": {"method": "A learned potential's quench, last relaxed in r²SCAN+rVV10 by our DFT code.", "cubic_cell_side_angstrom": 10.619, "positions_angstrom": {"Ga": [[6.69, 4.1, 5.09], [3.24, 9.02, 10.11], [6.82, 6.68, 2.04], [2.06, 0.97, 10.49], [3.9, 5.31, 6.03], [9.54, 0.23, 1.17], [4.4, 2.09, 2.48], [0.43, 8.76, 9.73], [4.8, 4.84, 0.71], [7.22, 2.09, 2.63]], "Mg": [[6.26, 1.14, 5.55], [3.33, 7.32, 7.85], [0.48, 0.42, 7.06], [0.88, 6.17, 10.23], [6.23, 5.82, 8.22], [1.86, 4.38, 2.28], [8.58, 7.52, 10.59]], "O": [[9.81, 1.65, 8.34], [7.84, 3.52, 1.63], [3.76, 0.79, 3.88], [8.35, 6.04, 1.29], [8.15, 9.86, 2.1], [4.73, 2.33, 6.17], [3.35, 0.15, 9.34], [6.09, 2.66, 3.96], [0.08, 3.56, 3.24], [2.23, 8.9, 3.28], [3.04, 4.85, 0.21], [8.85, 3.97, 9.37], [7.09, 2.12, 8.56], [4.18, 9.07, 1.13], [7.22, 4.66, 6.9], [9.37, 9.72, 10.25], [10.3, 3.62, 6.34], [6.14, 4.93, 10.02], [7.35, 7.26, 3.67], [8.22, 1.49, 0.26], [0.26, 4.5, 0.73], [1.58, 9.81, 0.2], [7.98, 2.39, 5.71], [4.45, 2.73, 8.99], [8.27, 4.73, 4.17], [5.3, 3.11, 1.09], [9.88, 0.48, 5.5], [4.55, 8.15, 9.13], [7.95, 7.67, 6.04], [2.18, 6.46, 2.38], [2.35, 1.13, 6.76], [5.9, 0.88, 2.07], [0.02, 7.64, 0.84], [3.28, 3.4, 3.33], [10.09, 6.45, 6.42], [2.05, 7.67, 9.42], [1.23, 4.93, 8.59], [1.74, 2.51, 9.43], [5.06, 8.6, 3.54], [7.07, 10.08, 4.8], [9.98, 7.14, 9.21], [5.06, 6.11, 2.01], [6.77, 7.96, 0.76], [0.08, 10.18, 2.57], [5.46, 10.55, 7.12], [10.39, 6.12, 3.34], [0.23, 1.48, 0.61], [6.45, 10.25, 9.88], [0.13, 9.29, 7.87], [8.85, 1.45, 3.22], [7.39, 7.42, 8.7], [9.91, 8.39, 4.25], [4.18, 5.43, 7.92], [1.25, 1.58, 4.31], [2.45, 6.55, 6.19], [5.26, 7.79, 6.71], [7.98, 9.77, 7.66], [2.53, 3.98, 6.12], [5.34, 5.4, 5.0], [2.87, 1.32, 1.49]], "Sn": [[3.05, 4.07, 8.98], [8.92, 10.12, 4.01], [8.24, 0.45, 9.13], [0.56, 7.89, 2.69], [1.99, 0.26, 2.96], [8.49, 3.22, 7.46], [0.97, 5.21, 6.62], [3.01, 2.27, 5.09], [6.23, 8.25, 5.06], [9.39, 4.67, 2.23], [7.0, 3.15, 10.38], [3.74, 7.65, 2.51], [6.21, 9.75, 1.23], [9.96, 2.37, 4.69], [10.48, 2.98, 9.99], [4.1, 1.2, 7.79], [8.97, 6.57, 4.71], [9.15, 8.01, 7.63], [6.1, 8.98, 8.26]]}}, "density": {"method": "The volume that VASP's r²SCAN+rVV10 gave after the learned potential's quench.", "known_error": "It was 4% from the measured density (root mean square) in 45 oxide glasses and dense films.", "g_per_cm3": 5.66}, "thermal_conductivity": {"method": "Calculated by the harmonic theory of Allen and Feldman, in r²SCAN+rVV10 without spin, by our plane-wave PAW DFT code. That relaxed the cell's atoms again at its volume, to 0.003 eV/Å, and found its force constants by perturbation theory, at 500 eV and Γ. They were interpolated to 4×4×4 wavevectors, with the long-ranged forces of the Born charges. A mode's diffusivity sums its couplings to the others by the heat flux, and we gave that sum's delta function a Gaussian's standard deviation of 1.2 meV, which is four spacings of the lower half of the modes. The modes have Bose–Einstein statistics, and the structure is frozen at every temperature. Anharmonicity, the long free paths of sound waves, any electrons' heat and a film's interfaces are left out.", "known_error": "It usually reads low, and it failed its check on films. For about 55 bulk oxide glasses at room temperature, it gave a median 0.8 of the measured value, and 0.65 to 1.1 for eight in ten. About a quarter of those were measured as diffusivities, which we multiplied by our own heat capacities. For 19 oxide and nitride films the median was 0.8 too, but that range was 0.5 to 1.6, and it predicted the changes between one laboratory's films no better than assuming none. In–Zn and In–Ga–Zn oxides read 0.45 to 0.75, and no oxide of Hf or Zr could be checked. Other temperatures are nearly unchecked, and the cold values can be much lower still, as Si₃N₄'s was at 100 K.", "at_300_k_w_per_m_k": 0.798, "along_x_y_and_z_at_300_k_w_per_m_k": [0.864, 0.766, 0.766], "by_temperature_w_per_m_k": {"100 K": 0.42, "150 K": 0.568, "200 K": 0.672, "250 K": 0.746, "300 K": 0.798, "400 K": 0.863, "500 K": 0.899, "600 K": 0.92}}, "dielectric_response": {"method": "Perturbation theory in r²SCAN+rVV10 by our DFT code, on a shifted 2×2×2 mesh, with the ions' part from the harmonic modes at Γ. One soft mode can dominate that part in a cell.", "known_error": "These weren't themselves checked against measurements. In 356 oxide cells both constants were a median 2% above those of a method in VASP, whose static constant erred by about 25% against measured oxides. That one was 1.6 to 1.8 times too high for five of nine films with much La or Zr, and only 0.4 to 0.6 of the four highest measured constants, those of Nb₂O₅, SrTa₂O₆, LaLuO₃ and a bismuth borate.", "electronic_dielectric_constant": 3.79, "static_dielectric_constant": 12.9, "mean_born_charges_e": {"Ga": 2.96, "Mg": 2.22, "O": -1.99, "Sn": 3.9}}, "run_times": ["r²SCAN+rVV10 relaxation, perturbation theory with a field and Allen–Feldman sums in our DFT code (96 atoms): 571 s on 16 vCPUs (AMD EPYC)."]}